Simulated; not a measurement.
{"formula": "SnSe2", "space_group": "P6_3mc", "property": "second-order optical susceptibility", "method": {"name": "r²SCAN perturbation theory to third order, for the electrons at low frequency with the ions held, on the structure from r²SCAN+rVV10", "program": "The DFT code, with our own scripts for the figures over directions", "known_error": "In our tests on CdTe, ZnGeP₂, GaAs and ZnO, whose gaps in r²SCAN are under 1.5 eV, the largest entries were 1.2, 1.2, 1.35 and 3.2 times those measured with infrared light (ZnO's by Zu et al., arXiv:2304.14532), and a smaller entry was far rougher."}, "notes": ["The response has local fields but no excitons, and keeps r²SCAN's own gap, which is about 0.8 eV on its k-mesh, though a mesh can miss the band edges.", "d is half of χ⁽²⁾, in Voigt's notation with x along a and z along c. Symmetry, and Kleinman's at low frequency, gives the entries that aren't listed, and all change sign in the inverted crystal.", "A powder's d is Kurtz and Perry's root mean square over orientations, which ignores phase matching. The largest d is a size, without its sign.", "Where a cation has a lone pair, as Pb, Bi and Sn can, r²SCAN can greatly overstate the polar distortion, as it did in PbTiO₃ and Sn₂P₂S₆.", "The values leave out spin–orbit coupling."], "caution": "The crystal's structure or ground state is in some doubt; see the notes after the results.", "structure": {"cell": {"a": 3.825, "c": 12.457}, "sites": [["Sn", "2b", "1/3", "2/3", 0], ["Se", "2a", 0, 0, 0.1267], ["Se", "2b", "1/3", "2/3", 0.3735]], "relaxed_in": "r²SCAN+rVV10", "starting_structure": "a calculated one from the Alexandria database"}, "values": {"powder_d_pm_per_V": 48.8, "largest_d_with_pump_and_harmonic_polarised_alike_pm_per_V": 57.9, "light_polarised_for_that_d": "at θ = 53° from z, at any φ", "d_pm_per_V": {"d31": -47.6, "d33": -14.1}, "refractive_indices_for_light_polarised": {"across c": 3.151, "along c": 2.756}, "miller_ratio_pm_per_V": 0.09}, "measured": ["Measured on SnSe2 (P-3m1): refractive index 3.26 (in the basal plane).", "Measured on SnSe2 (P-3m1): refractive index 2.88 (along c)."], "ground_state": {"method": "r²SCAN+rVV10", "program": "dft", "energy_above_hull_meV_per_atom": 0, "magnetic_order": "none"}, "notes_on_the_results": {"notes": ["Miller's ratio is the powder's d over the cube of the mean linear susceptibility. The run bounds its own numerical error at 0.03 pm/V in an entry of d.", "The remaining notes are on the crystal's structure and ground state.", "At its size, the gap in r²SCAN+rVV10 is typically 20 to 40% too narrow, by our tests, and can be under half the real one."]}, "run_times": {"this_property": ["r²SCAN DFPT Raman tensors and χ⁽²⁾ with their ground state (6 atoms, 72 k-points, 980-point k-mesh for the density and further k-points of its own for the field's response): 5.7 min on 16 vCPUs (AMD EPYC)."]}}